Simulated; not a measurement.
{"material": "amorphous Si₀.₈Ga₀.₂O₁.₆₃N₀.₁₈ on GaSb", "family": "amorphous insulators on silicon, germanium and other cubic channels", "design": {"channel": "GaSb", "host": "Si", "guest": "Ga", "share": 0.2, "nitrogen": 0.1}, "what": "one periodic stack of amorphous Si₀.₈Ga₀.₂O₁.₆₃N₀.₁₈ and GaSb(001), with two interfaces", "formula": "Ga61N13O116Sb40Si52", "method": "A stack is periodic, with two abrupt interfaces on GaSb(001), and has no native oxide, interlayer, hydrogen or fixed charge. Both of the channel's faces end in Ga. The insulator has just enough extra anions to take the electrons of the faces' cut bonds. The insulator was melted and quenched between the faces by the learned potential PET-MAD, with every mass set to 25 u, under restraints that keep the channel whole, its back bonds free of anions, the anions apart and the film unpolarised. Then r²SCAN relaxed it for up to about eight steps at one k-point, with the channel's inner planes held, and lined up the two sides by the potentials at their atoms. The insulator's edges are medians over 6 cells of the glass alone, which PET-MAD quenched and r²SCAN relaxed. They are from PBE0 with 1/ε∞ of exact exchange, in one snapshot of PET-MAD's zero-point and 300 K vibrations. The channel's edges are HSE06's at r²SCAN's lattice, with the valence edge raised as spin–orbit coupling raises r²SCAN's. The code is our DFT code, but for the channel's lattice and spin–orbit shift and the glass's ε∞, which are VASP's.", "check_against_measurements": {"summary": "This method failed its check, against internal photoemission from one group on 12 channels and photoemission from seven groups on silicon. Between channels, a change in the insulator's conduction edge over the channel's valence edge was 0.68 eV off (root mean square), where 0.5 was allowed and predicting no change gives 0.70. A change of insulator was 0.69 eV off for electrons, against 0.64, and 0.87 for holes, against 0.92. Without silica, both were about twice as far off as predicting no change. Against internal photoemission, the conduction edges of insulators other than silica lay 0.5 eV too low on silicon, on average, and 0.5 eV too high on germanium. Barriers for holes were 0.7 eV too high on average, and Al₂O₃'s and HfO₂'s on silicon 0.9 to 2.3 eV too high. Nine of the alloy channels weren't compared, SiGe among them. The channel's gap, which the barrier for electrons subtracts, is unchecked, as are the density, the permittivity and the bonds.", "properties": {}}, "caveats": ["The potential feels no long-range field, and it sets where the ions near the interface end up, and so the interface's dipole. Melting eight pairs again in r²SCAN moved their mean barriers by up to 0.7 eV, and the standard errors leave that out.", "A stack has a gap if r²SCAN gives it over 0.3 eV at its one k-point. The others are averaged in, and the mean is unsound if they are the majority.", "By our own rule, a cell is partly crystallised if its cations' strongest Bragg peak is over half a perfect crystal's. Glassy ones have 0.15 to 0.4 of it, and some lie between.", "The hybrid's gaps of these glasses can miss those of real films by about 2 eV either way. Silica's is 9.9 eV against a measured 8.9 (Afanas'ev and Stesmans, 2000)."], "this_stack": {"electron_barrier_ev": 2.912, "hole_barrier_ev": 4.309, "r2scan_gap_at_one_k_point_ev": 0.831}, "mean_of_all_stacks": {"electron_barrier_ev": 3.12, "hole_barrier_ev": 4.104, "percent_with_a_gap": 50.0}, "partly_crystallised": false, "strongest_bragg_peak_of_the_cations": 0.143, "mean_atom_of_the_channel_faces": {"bonds_to_insulator_anions": 2.062, "bonds_to_insulator_cations": 0.188, "bonds_along_the_face": 0.0, "share_with_under_four_bonds": 0.125}, "largest_force_left_ev_angstrom": 0.291, "quench_ps": 13.8, "structure_from_learned_potential": {"lattice_angstrom": [[12.272, 0.0, 0.0], [0.0, 12.272, 0.0], [0.0, 0.0, 34.401]], "sites_fractional": [["Ga", 0.0054, 0.0226, 0.4445], ["Ga", 0.2864, 0.2668, 0.4383], ["Ga", 0.9911, 0.4481, 0.4532], ["Ga", 0.2989, 0.7923, 0.4563], ["Ga", 0.5335, 0.9895, 0.4498], ["Ga", 0.7082, 0.2082, 0.4398], ["Ga", 0.4584, 0.4753, 0.4543], ["Ga", 0.7184, 0.7008, 0.437], ["Sb", 0.1246, 0.3645, 0.4009], ["Sb", 0.3897, 0.1095, 0.4026], ["Sb", 0.1296, 0.8753, 0.4081], ["Sb", 0.3724, 0.6287, 0.4055], ["Sb", 0.6118, 0.3771, 0.4056], ["Sb", 0.8721, 0.1276, 0.3988], ["Sb", 0.6252, 0.8623, 0.3967], ["Sb", 0.8821, 0.6003, 0.4047], ["Ga", 0.9996, 0.2499, 0.3554], ["Ga", 0.2483, 0.9985, 0.3589], ["Ga", 0.9979, 0.7465, 0.3609], ["Ga", 0.2471, 0.5014, 0.3589], ["Ga", 0.4991, 0.2486, 0.3577], ["Ga", 0.75, 0.9968, 0.3557], ["Ga", 0.493, 0.7419, 0.3555], ["Ga", 0.7453, 0.4955, 0.3584], ["Sb", 0.125, 0.125, 0.3121], ["Sb", 0.375, 0.375, 0.3121], ["Sb", 0.125, 0.625, 0.3121], ["Sb", 0.375, 0.875, 0.3121], ["Sb", 0.625, 0.125, 0.3121], ["Sb", 0.875, 0.375, 0.3121], ["Sb", 0.625, 0.625, 0.3121], ["Sb", 0.875, 0.875, 0.3121], ["Ga", 0.0, 0.0, 0.2676], ["Ga", 0.25, 0.25, 0.2676], ["Ga", 0.0, 0.5, 0.2676], ["Ga", 0.25, 0.75, 0.2676], ["Ga", 0.5, 0.0, 0.2676], ["Ga", 0.75, 0.25, 0.2676], ["Ga", 0.5, 0.5, 0.2676], ["Ga", 0.75, 0.75, 0.2676], ["Sb", 0.125, 0.375, 0.223], ["Sb", 0.375, 0.125, 0.223], ["Sb", 0.125, 0.875, 0.223], ["Sb", 0.375, 0.625, 0.223], ["Sb", 0.625, 0.375, 0.223], ["Sb", 0.875, 0.125, 0.223], ["Sb", 0.625, 0.875, 0.223], ["Sb", 0.875, 0.625, 0.223], ["Ga", 0.0, 0.25, 0.1784], ["Ga", 0.25, 0.0, 0.1784], ["Ga", 0.0, 0.75, 0.1784], ["Ga", 0.25, 0.5, 0.1784], ["Ga", 0.5, 0.25, 0.1784], ["Ga", 0.75, 0.0, 0.1784], ["Ga", 0.5, 0.75, 0.1784], ["Ga", 0.75, 0.5, 0.1784], ["Sb", 0.125, 0.125, 0.1338], ["Sb", 0.375, 0.375, 0.1338], ["Sb", 0.125, 0.625, 0.1338], ["Sb", 0.375, 0.875, 0.1338], ["Sb", 0.625, 0.125, 0.1338], ["Sb", 0.875, 0.375, 0.1338], ["Sb", 0.625, 0.625, 0.1338], ["Sb", 0.875, 0.875, 0.1338], ["Ga", 0.0077, 0.9918, 0.0916], ["Ga", 0.2446, 0.2609, 0.0857], ["Ga", 0.9906, 0.5041, 0.0847], ["Ga", 0.2539, 0.7469, 0.093], ["Ga", 0.4931, 0.0089, 0.0885], ["Ga", 0.7556, 0.2467, 0.0925], ["Ga", 0.5007, 0.4993, 0.0884], ["Ga", 0.7402, 0.7603, 0.0885], ["Sb", 0.113, 0.375, 0.035], ["Sb", 0.3789, 0.1369, 0.0415], ["Sb", 0.1138, 0.8488, 0.0527], ["Sb", 0.373, 0.6351, 0.0435], ["Sb", 0.6401, 0.3738, 0.0493], ["Sb", 0.8825, 0.1237, 0.0485], ["Sb", 0.6027, 0.8819, 0.0391], ["Sb", 0.8609, 0.6432, 0.0429], ["Ga", 0.0229, 0.1856, 0.9925], ["Ga", 0.2402, 0.9837, 0.018], ["Ga", 0.9778, 0.7401, 0.9872], ["Ga", 0.1902, 0.5732, 0.0095], ["Ga", 0.5417, 0.246, 0.0003], ["Ga", 0.7209, 0.041, 0.0089], ["Ga", 0.4356, 0.799, 0.9937], ["Ga", 0.7427, 0.5073, 0.0005], ["O", 0.2593, 0.178, 0.6284], ["O", 0.5288, 0.6111, 0.664], ["Ga", 0.3287, 0.8275, 0.8407], ["O", 0.2963, 0.8266, 0.9026], ["Ga", 0.3462, 0.7927, 0.6891], ["O", 0.6644, 0.7786, 0.6659], ["O", 0.1545, 0.1741, 0.559], ["O", 0.1341, 0.9339, 0.9328], ["O", 0.5155, 0.3384, 0.9613], ["O", 0.2225, 0.94, 0.5249], ["Si", 0.1022, 0.3846, 0.9081], ["N", 0.3663, 0.6148, 0.5765], ["N", 0.1219, 0.6819, 0.9819], ["O", 0.0008, 0.7443, 0.8131], ["O", 0.7114, 0.1176, 0.685], ["O", 0.3438, 0.2611, 0.5632], ["Si", 0.2563, 0.0553, 0.6465], ["Si", 0.915, 0.5304, 0.9373], ["O", 0.4748, 0.3555, 0.8535], ["O", 0.8686, 0.3876, 0.5521], ["O", 0.1243, 0.7661, 0.5017], ["Si", 0.2023, 0.4644, 0.8361], ["Si", 0.3528, 0.9468, 0.5244], ["Si", 0.0504, 0.5441, 0.7779], ["O", 0.8824, 0.9736, 0.4858], ["O", 0.9215, 0.5214, 0.787], ["Si", 0.8068, 0.4561, 0.7925], ["O", 0.6004, 0.8944, 0.489], ["O", 0.9265, 0.6602, 0.9431], ["Si", 0.5798, 0.7049, 0.6924], ["Si", 0.1341, 0.1929, 0.5116], ["O", 0.854, 0.4907, 0.8983], ["O", 0.7224, 0.48, 0.7558], ["O", 0.6635, 0.8346, 0.8873], ["N", 0.9738, 0.1016, 0.9469], ["Si", 0.3607, 0.6065, 0.5274], ["O", 0.8065, 0.224, 0.9242], ["O", 0.6148, 0.2759, 0.6471], ["O", 0.7409, 0.9537, 0.638], ["Si", 0.4955, 0.8521, 0.7557], ["O", 0.9703, 0.7571, 0.6216], ["Si", 0.1191, 0.1158, 0.7587], ["O", 0.6548, 0.1486, 0.9755], ["Si", 0.2133, 0.3594, 0.7617], ["Ga", 0.9986, 0.6339, 0.5945], ["Si", 0.1611, 0.6859, 0.7171], ["Si", 0.7456, 0.9448, 0.763], ["Si", 0.2573, 0.4769, 0.6925], ["Ga", 0.7848, 0.7605, 0.7202], ["O", 0.1186, 0.3873, 0.8619], ["O", 0.1893, 0.3648, 0.5986], ["O", 0.3104, 0.0399, 0.9113], ["O", 0.5811, 0.7039, 0.5448], ["Si", 0.3734, 0.1963, 0.524], ["O", 0.8667, 0.4644, 0.9737], ["O", 0.7832, 0.3239, 0.6983], ["O", 0.4456, 0.7752, 0.7912], ["O", 0.0341, 0.0971, 0.7925], ["Si", 0.6281, 0.9598, 0.8863], ["Si", 0.679, 0.2448, 0.6865], ["Si", 0.7646, 0.1393, 0.5506], ["O", 0.7241, 0.0145, 0.5485], ["O", 0.7071, 0.0331, 0.9144], ["O", 0.4568, 0.5285, 0.5089], ["O", 0.117, 0.0543, 0.9945], ["Si", 0.5373, 0.2428, 0.8636], ["O", 0.6281, 0.0057, 0.8425], ["N", 0.2798, 0.3935, 0.8038], ["O", 0.0135, 0.8813, 0.6859], ["Si", 0.4057, 0.035, 0.8777], ["O", 0.3357, 0.9813, 0.6191], ["O", 0.228, 0.3936, 0.9273], ["Ga", 0.2473, 0.6993, 0.596], ["Si", 0.665, 0.3011, 0.6044], ["O", 0.3852, 0.7214, 0.501], ["Si", 0.6921, 0.1597, 0.9281], ["O", 0.9642, 0.8887, 0.9762], ["Ga", 0.6226, 0.5463, 0.5174], ["O", 0.389, 0.915, 0.4791], ["O", 0.2595, 0.5952, 0.7126], ["O", 0.5389, 0.8866, 0.6177], ["N", 0.7399, 0.5751, 0.552], ["O", 0.5582, 0.1164, 0.7797], ["O", 0.0951, 0.7013, 0.8823], ["O", 0.2941, 0.505, 0.8671], ["O", 0.8933, 0.71, 0.6933], ["Si", 0.8923, 0.8152, 0.8181], ["Si", 0.1095, 0.7009, 0.8359], ["N", 0.6156, 0.2755, 0.7294], ["Si", 0.4252, 0.4129, 0.8119], ["O", 0.6638, 0.6811, 0.7281], ["Si", 0.4873, 0.6648, 0.8184], ["Si", 0.7306, 0.3521, 0.7415], ["Si", 0.9308, 0.1849, 0.9103], ["O", 0.8126, 0.7396, 0.8433], ["Si", 0.8138, 0.4789, 0.5785], ["O", 0.2299, 0.798, 0.721], ["O", 0.4826, 0.7408, 0.9495], ["O", 0.1489, 0.5822, 0.6082], ["O", 0.6894, 0.6231, 0.8888], ["O", 0.2778, 0.6069, 0.93], ["O", 0.075, 0.3083, 0.5069], ["Si", 0.6652, 0.8516, 0.6267], ["O", 0.4084, 0.1678, 0.7332], ["N", 0.8973, 0.1486, 0.5372], ["N", 0.4632, 0.5403, 0.8069], ["O", 0.623, 0.5275, 0.9693], ["O", 0.1625, 0.2405, 0.7566], ["O", 0.6206, 0.406, 0.4995], ["N", 0.065, 0.089, 0.4899], ["O", 0.2329, 0.586, 0.5171], ["Si", 0.0402, 0.9863, 0.9604], ["O", 0.3484, 0.3829, 0.4594], ["O", 0.3064, 0.0334, 0.6895], ["O", 0.4829, 0.2436, 0.5054], ["O", 0.8112, 0.3248, 0.7796], ["Si", 0.1939, 0.4688, 0.6263], ["O", 0.9121, 0.0542, 0.6666], ["O", 0.8978, 0.5371, 0.6077], ["O", 0.0639, 0.5687, 0.471], ["Si", 0.0325, 0.0098, 0.6794], ["O", 0.0665, 0.0777, 0.7173], ["O", 0.7231, 0.7801, 0.5938], ["Ga", 0.5347, 0.7626, 0.4989], ["O", 0.32, 0.4961, 0.6479], ["O", 0.6436, 0.2172, 0.8356], ["O", 0.5045, 0.975, 0.9019], ["O", 0.4195, 0.7116, 0.8591], ["O", 0.1054, 0.4377, 0.7581], ["O", 0.2911, 0.3858, 0.7232], ["O", 0.0992, 0.6894, 0.6757], ["O", 0.7748, 0.7805, 0.5195], ["O", 0.2349, 0.0504, 0.7623], ["Si", 0.3414, 0.0538, 0.7351], ["O", 0.0479, 0.497, 0.9274], ["O", 0.4166, 0.9558, 0.7505], ["O", 0.1557, 0.7985, 0.5772], ["N", 0.4806, 0.7844, 0.7122], ["Si", 0.2653, 0.9279, 0.9306], ["Si", 0.6545, 0.1028, 0.8114], ["Si", 0.1074, 0.6302, 0.5087], ["Si", 0.7887, 0.0172, 0.6751], ["Si", 0.3157, 0.4871, 0.9125], ["O", 0.1285, 0.0224, 0.6468], ["Si", 0.1235, 0.859, 0.5375], ["O", 0.8259, 0.8355, 0.774], ["O", 0.5721, 0.3155, 0.5704], ["O", 0.7507, 0.4741, 0.8346], ["N", 0.1237, 0.5686, 0.8192], ["Ga", 0.745, 0.9234, 0.5078], ["O", 0.9256, 0.1481, 0.8662], ["O", 0.6153, 0.6474, 0.4718], ["Si", 0.4102, 0.8775, 0.6075], ["O", 0.7278, 0.4147, 0.6074], ["O", 0.1447, 0.4442, 0.6695], ["O", 0.6209, 0.8967, 0.7638], ["O", 0.2639, 0.2015, 0.4941], ["O", 0.3941, 0.0688, 0.5327], ["O", 0.6409, 0.0894, 0.4579], ["Si", 0.5928, 0.298, 0.5241], ["O", 0.0236, 0.6206, 0.5435], ["Ga", 0.1218, 0.65, 0.9291], ["O", 0.4436, 0.4937, 0.9225], ["Si", 0.6928, 0.7289, 0.8612], ["Ga", 0.9129, 0.0703, 0.8204], ["O", 0.2067, 0.7773, 0.8212], ["O", 0.4398, 0.1531, 0.8617], ["O", 0.3168, 0.907, 0.9753], ["O", 0.3688, 0.9658, 0.8405], ["O", 0.6117, 0.7065, 0.8256], ["Ga", 0.4292, 0.6147, 0.6258], ["O", 0.0731, 0.6471, 0.7489], ["O", 0.5915, 0.216, 0.9063], ["O", 0.471, 0.3219, 0.7815], ["O", 0.7785, 0.9354, 0.715], ["Si", 0.5606, 0.4463, 0.9399], ["Si", 0.5116, 0.2219, 0.7559], ["O", 0.9128, 0.9297, 0.8374], ["Ga", 0.9235, 0.2963, 0.5167], ["O", 0.6443, 0.4253, 0.9031], ["O", 0.0157, 0.9348, 0.5434], ["Si", 0.9621, 0.038, 0.5185], ["Si", 0.7327, 0.5008, 0.8803], ["N", 0.7727, 0.0591, 0.789], ["O", 0.0183, 0.2891, 0.9191], ["O", 0.6968, 0.217, 0.5188], ["N", 0.3521, 0.7655, 0.6339], ["Si", 0.715, 0.7114, 0.5538], ["O", 0.8853, 0.356, 0.4691], ["Si", 0.9897, 0.7615, 0.6674], ["Si", 0.2332, 0.2428, 0.5884], ["O", 0.4016, 0.8709, 0.5598], ["O", 0.7368, 0.1941, 0.5927], ["Ga", 0.3889, 0.7088, 0.9123]]}, "structure_after_r2scan": {"lattice_angstrom": [[12.272, 0.0, 0.0], [0.0, 12.272, 0.0], [0.0, 0.0, 34.401]], "sites_fractional": [["Ga", 0.0081, 0.0274, 0.4412], ["Ga", 0.2873, 0.2721, 0.4365], ["Ga", 0.9762, 0.458, 0.447], ["Ga", 0.2769, 0.7867, 0.4577], ["Ga", 0.5581, 0.0094, 0.4415], ["Ga", 0.76, 0.2401, 0.4489], ["Ga", 0.4588, 0.4821, 0.4485], ["Ga", 0.7321, 0.7284, 0.4509], ["Sb", 0.1232, 0.367, 0.4006], ["Sb", 0.395, 0.1147, 0.4029], ["Sb", 0.1278, 0.8759, 0.4067], ["Sb", 0.3668, 0.6362, 0.405], ["Sb", 0.6196, 0.3725, 0.4084], ["Sb", 0.8756, 0.1328, 0.3964], ["Sb", 0.6411, 0.8617, 0.3959], ["Sb", 0.8686, 0.6108, 0.4069], ["Ga", 0.003, 0.2522, 0.3539], ["Ga", 0.251, 0.9979, 0.3591], ["Ga", 0.9982, 0.7464, 0.361], ["Ga", 0.248, 0.5031, 0.3587], ["Ga", 0.5051, 0.2522, 0.3579], ["Ga", 0.7543, 0.0007, 0.3547], ["Ga", 0.4964, 0.745, 0.3567], ["Ga", 0.7422, 0.4951, 0.3594], ["Sb", 0.125, 0.125, 0.3121], ["Sb", 0.375, 0.375, 0.3121], ["Sb", 0.125, 0.625, 0.3121], ["Sb", 0.375, 0.875, 0.3121], ["Sb", 0.625, 0.125, 0.3121], ["Sb", 0.875, 0.375, 0.3121], ["Sb", 0.625, 0.625, 0.3121], ["Sb", 0.875, 0.875, 0.3121], ["Ga", 0.0, 0.0, 0.2676], ["Ga", 0.25, 0.25, 0.2676], ["Ga", 0.0, 0.5, 0.2676], ["Ga", 0.25, 0.75, 0.2676], ["Ga", 0.5, 0.0, 0.2676], ["Ga", 0.75, 0.25, 0.2676], ["Ga", 0.5, 0.5, 0.2676], ["Ga", 0.75, 0.75, 0.2676], ["Sb", 0.125, 0.375, 0.223], ["Sb", 0.375, 0.125, 0.223], ["Sb", 0.125, 0.875, 0.223], ["Sb", 0.375, 0.625, 0.223], ["Sb", 0.625, 0.375, 0.223], ["Sb", 0.875, 0.125, 0.223], ["Sb", 0.625, 0.875, 0.223], ["Sb", 0.875, 0.625, 0.223], ["Ga", 0.0, 0.25, 0.1784], ["Ga", 0.25, 0.0, 0.1784], ["Ga", 0.0, 0.75, 0.1784], ["Ga", 0.25, 0.5, 0.1784], ["Ga", 0.5, 0.25, 0.1784], ["Ga", 0.75, 0.0, 0.1784], ["Ga", 0.5, 0.75, 0.1784], ["Ga", 0.75, 0.5, 0.1784], ["Sb", 0.125, 0.125, 0.1338], ["Sb", 0.375, 0.375, 0.1338], ["Sb", 0.125, 0.625, 0.1338], ["Sb", 0.375, 0.875, 0.1338], ["Sb", 0.625, 0.125, 0.1338], ["Sb", 0.875, 0.375, 0.1338], ["Sb", 0.625, 0.625, 0.1338], ["Sb", 0.875, 0.875, 0.1338], ["Ga", 0.0082, 0.9912, 0.091], ["Ga", 0.2477, 0.2586, 0.0848], ["Ga", 0.9923, 0.5017, 0.0842], ["Ga", 0.2548, 0.7458, 0.092], ["Ga", 0.4955, 0.0074, 0.0876], ["Ga", 0.7559, 0.247, 0.0916], ["Ga", 0.5021, 0.4988, 0.0877], ["Ga", 0.7438, 0.7566, 0.0875], ["Sb", 0.1152, 0.3709, 0.0334], ["Sb", 0.3839, 0.1364, 0.0394], ["Sb", 0.1164, 0.85, 0.0503], ["Sb", 0.3756, 0.6346, 0.0416], ["Sb", 0.643, 0.3749, 0.0472], ["Sb", 0.8841, 0.1229, 0.0468], ["Sb", 0.605, 0.8794, 0.0371], ["Sb", 0.867, 0.6418, 0.0407], ["Ga", 0.0247, 0.1807, 0.991], ["Ga", 0.2467, 0.983, 0.0154], ["Ga", 0.9874, 0.7384, 0.985], ["Ga", 0.1945, 0.5684, 0.0074], ["Ga", 0.5471, 0.245, 0.9979], ["Ga", 0.7228, 0.0386, 0.0073], ["Ga", 0.4414, 0.7952, 0.991], ["Ga", 0.7512, 0.5028, 0.9979], ["O", 0.2648, 0.1776, 0.6263], ["O", 0.5308, 0.6059, 0.6615], ["Ga", 0.3314, 0.8267, 0.8409], ["O", 0.3046, 0.825, 0.8994], ["Ga", 0.3615, 0.8014, 0.6841], ["O", 0.6679, 0.7626, 0.6501], ["O", 0.1613, 0.176, 0.5566], ["O", 0.1429, 0.9354, 0.9292], ["O", 0.5254, 0.3348, 0.9576], ["O", 0.2204, 0.9523, 0.5276], ["Si", 0.1107, 0.3816, 0.9041], ["N", 0.3694, 0.6117, 0.574], ["N", 0.1302, 0.6774, 0.9788], ["O", 0.0105, 0.7407, 0.8096], ["O", 0.7276, 0.1241, 0.6788], ["O", 0.3553, 0.2526, 0.5612], ["Si", 0.2661, 0.0526, 0.6425], ["Si", 0.9234, 0.5271, 0.9345], ["O", 0.4846, 0.3519, 0.8491], ["O", 0.8815, 0.4137, 0.5416], ["O", 0.1444, 0.7676, 0.4988], ["Si", 0.2131, 0.4616, 0.8325], ["Si", 0.3493, 0.9484, 0.5201], ["Si", 0.0624, 0.5441, 0.774], ["O", 0.8897, 0.9815, 0.4812], ["O", 0.9323, 0.5229, 0.7822], ["Si", 0.8185, 0.4568, 0.7888], ["O", 0.5785, 0.9136, 0.4856], ["O", 0.936, 0.6567, 0.9405], ["Si", 0.5926, 0.7067, 0.6838], ["Si", 0.1407, 0.1943, 0.5092], ["O", 0.8614, 0.4884, 0.8956], ["O", 0.7334, 0.4825, 0.7524], ["O", 0.6747, 0.8326, 0.8831], ["N", 0.9805, 0.1005, 0.9442], ["Si", 0.3604, 0.6017, 0.5251], ["O", 0.8139, 0.2216, 0.9207], ["O", 0.6313, 0.2887, 0.6427], ["O", 0.7451, 0.9537, 0.6352], ["Si", 0.5094, 0.8497, 0.7502], ["O", 0.9788, 0.7641, 0.6217], ["Si", 0.13, 0.1139, 0.755], ["O", 0.6623, 0.1455, 0.9725], ["Si", 0.2227, 0.3575, 0.7578], ["Ga", 0.004, 0.6449, 0.5923], ["Si", 0.178, 0.6852, 0.7141], ["Si", 0.7565, 0.9453, 0.7588], ["Si", 0.2645, 0.4736, 0.6885], ["Ga", 0.8036, 0.7514, 0.7221], ["O", 0.1289, 0.3846, 0.8579], ["O", 0.2009, 0.3652, 0.5947], ["O", 0.3209, 0.0374, 0.9074], ["O", 0.5797, 0.7243, 0.54], ["Si", 0.3823, 0.1961, 0.52], ["O", 0.8763, 0.4606, 0.971], ["O", 0.7957, 0.3307, 0.6944], ["O", 0.4606, 0.7678, 0.7837], ["O", 0.0463, 0.0888, 0.7887], ["Si", 0.6387, 0.958, 0.8824], ["Si", 0.6936, 0.2505, 0.6818], ["Si", 0.7715, 0.1454, 0.5465], ["O", 0.7251, 0.0242, 0.5424], ["O", 0.7163, 0.0306, 0.911], ["O", 0.4576, 0.5253, 0.5064], ["O", 0.1215, 0.0511, 0.9922], ["Si", 0.5474, 0.2399, 0.8599], ["O", 0.6393, 0.004, 0.8385], ["N", 0.2903, 0.3917, 0.7996], ["O", 0.0266, 0.8807, 0.6871], ["Si", 0.4158, 0.0321, 0.8737], ["O", 0.3439, 0.9842, 0.6132], ["O", 0.2361, 0.3917, 0.9235], ["Ga", 0.2539, 0.701, 0.5933], ["Si", 0.6737, 0.31, 0.5988], ["O", 0.3783, 0.7137, 0.4983], ["Si", 0.7, 0.1567, 0.9252], ["O", 0.9722, 0.8852, 0.9716], ["Ga", 0.6152, 0.5594, 0.5124], ["O", 0.3649, 0.9032, 0.476], ["O", 0.2704, 0.5898, 0.7096], ["O", 0.5479, 0.8953, 0.6093], ["N", 0.7423, 0.5953, 0.5426], ["O", 0.5719, 0.1163, 0.7753], ["O", 0.1047, 0.6988, 0.8791], ["O", 0.3049, 0.5016, 0.8633], ["O", 0.9087, 0.7062, 0.6928], ["Si", 0.9028, 0.8118, 0.8151], ["Si", 0.1191, 0.6976, 0.8328], ["N", 0.6285, 0.2765, 0.7249], ["Si", 0.436, 0.4107, 0.8077], ["O", 0.677, 0.6836, 0.7192], ["Si", 0.4961, 0.664, 0.8135], ["Si", 0.7418, 0.3549, 0.7375], ["Si", 0.9383, 0.1824, 0.907], ["O", 0.8211, 0.7351, 0.8388], ["Si", 0.8172, 0.4983, 0.5688], ["O", 0.249, 0.7955, 0.7177], ["O", 0.4892, 0.7399, 0.9463], ["O", 0.1524, 0.5825, 0.6044], ["O", 0.6979, 0.6207, 0.8849], ["O", 0.2862, 0.6055, 0.9257], ["O", 0.0812, 0.3099, 0.5045], ["Si", 0.6736, 0.8557, 0.6174], ["O", 0.4229, 0.1647, 0.728], ["N", 0.9047, 0.1514, 0.5343], ["N", 0.4729, 0.5382, 0.8028], ["O", 0.6341, 0.5237, 0.9651], ["O", 0.1698, 0.2394, 0.7542], ["O", 0.6322, 0.4155, 0.499], ["N", 0.073, 0.0906, 0.4873], ["O", 0.2311, 0.5781, 0.5163], ["Si", 0.0475, 0.9847, 0.957], ["O", 0.3466, 0.3924, 0.4549], ["O", 0.321, 0.0268, 0.6848], ["O", 0.4902, 0.2488, 0.5011], ["O", 0.8229, 0.3262, 0.7752], ["Si", 0.2007, 0.47, 0.6223], ["O", 0.9235, 0.0473, 0.6617], ["O", 0.8948, 0.5531, 0.6009], ["O", 0.0598, 0.5677, 0.4705], ["Si", 0.0433, 0.0075, 0.6766], ["O", 0.0764, 0.0819, 0.713], ["O", 0.7385, 0.8082, 0.5801], ["Ga", 0.5182, 0.7782, 0.4953], ["O", 0.3258, 0.4961, 0.644], ["O", 0.6544, 0.2154, 0.832], ["O", 0.5147, 0.9716, 0.8976], ["O", 0.4282, 0.7116, 0.8546], ["O", 0.1159, 0.4375, 0.7539], ["O", 0.2983, 0.3801, 0.7185], ["O", 0.1145, 0.6917, 0.6729], ["O", 0.759, 0.7973, 0.5024], ["O", 0.2468, 0.0501, 0.7569], ["Si", 0.3549, 0.0511, 0.7305], ["O", 0.0555, 0.4938, 0.9232], ["O", 0.4291, 0.9534, 0.7465], ["O", 0.159, 0.798, 0.5752], ["N", 0.4998, 0.7934, 0.7044], ["Si", 0.2738, 0.9273, 0.9276], ["Si", 0.6662, 0.1015, 0.8077], ["Si", 0.1104, 0.6303, 0.5067], ["Si", 0.7984, 0.0172, 0.671], ["Si", 0.3243, 0.4851, 0.9091], ["O", 0.1392, 0.0157, 0.6438], ["Si", 0.1282, 0.8614, 0.536], ["O", 0.8371, 0.8334, 0.7701], ["O", 0.5755, 0.3105, 0.5667], ["O", 0.7627, 0.4733, 0.8309], ["N", 0.1344, 0.5662, 0.8156], ["Ga", 0.7312, 0.9632, 0.4938], ["O", 0.9333, 0.145, 0.8628], ["O", 0.6028, 0.6605, 0.4683], ["Si", 0.4186, 0.88, 0.6015], ["O", 0.7307, 0.4261, 0.5952], ["O", 0.1511, 0.4435, 0.6653], ["O", 0.6336, 0.8948, 0.7601], ["O", 0.2704, 0.2077, 0.492], ["O", 0.403, 0.0675, 0.5246], ["O", 0.687, 0.0774, 0.4575], ["Si", 0.5983, 0.3056, 0.5203], ["O", 0.0243, 0.6447, 0.5406], ["Ga", 0.1285, 0.6464, 0.9262], ["O", 0.4523, 0.4907, 0.9192], ["Si", 0.7016, 0.7261, 0.8573], ["Ga", 0.9238, 0.0676, 0.817], ["O", 0.2155, 0.775, 0.8177], ["O", 0.4503, 0.1497, 0.8574], ["O", 0.3233, 0.9061, 0.9722], ["O", 0.3788, 0.962, 0.8367], ["O", 0.6209, 0.7045, 0.8217], ["Ga", 0.4355, 0.616, 0.6225], ["O", 0.0878, 0.6481, 0.7456], ["O", 0.6, 0.2125, 0.9027], ["O", 0.4814, 0.3204, 0.7767], ["O", 0.7886, 0.9389, 0.7113], ["Si", 0.5699, 0.4428, 0.9362], ["Si", 0.5244, 0.221, 0.7514], ["O", 0.9217, 0.9266, 0.8339], ["Ga", 0.9342, 0.2986, 0.5159], ["O", 0.6515, 0.4223, 0.8985], ["O", 0.0154, 0.9305, 0.5391], ["Si", 0.9685, 0.0388, 0.515], ["Si", 0.7414, 0.4984, 0.8768], ["N", 0.7847, 0.0577, 0.7855], ["O", 0.026, 0.2866, 0.9142], ["O", 0.7074, 0.2278, 0.5134], ["N", 0.3631, 0.7694, 0.6291], ["Si", 0.714, 0.7315, 0.5429], ["O", 0.8819, 0.3344, 0.465], ["Si", 0.0031, 0.7625, 0.6671], ["Si", 0.2428, 0.2415, 0.5857], ["O", 0.4027, 0.8709, 0.5543], ["O", 0.7485, 0.2046, 0.5879], ["Ga", 0.3986, 0.7056, 0.9085]]}, "definitions": "The barrier for holes is the channel's valence edge less the insulator's, and that for electrons is the insulator's conduction edge less the channel's. By our own rule, the glass's valence edge passes over one filled level for every 20 anions, which in oxides usually puts it 0.2 to 0.7 eV under the highest, and with nitrogen can put it further. Its conduction edge passes over up to as many empty levels that are spread over fewer than ten atoms.", "run_times": ["r²SCAN and HSE06 on the channel's crystal in our DFT code (8 atoms): 64 s on 16 vCPUs (AMD EPYC).", "melt, quench and vibrations of the glass with PET-MAD, 6 runs (118 atoms): 3,017 to 3,439 s each on 4 vCPUs (AMD EPYC).", "r²SCAN relaxation of the glass in our DFT code, 6 runs (118 atoms): 112 to 218 s each on 16 vCPUs (AMD EPYC).", "levels of the glass in our DFT code, once with HSE06 and twice with dielectric-dependent PBE0, 6 runs (118 atoms): 243 to 452 s each on 16 vCPUs (AMD EPYC, Intel Xeon).", "melt and quench of the insulator on the channel with PET-MAD, 10 runs (282 atoms): 706 to 1,821 s each on 16 vCPUs (AMD EPYC, Intel Xeon).", "r²SCAN relaxation of the stack in our DFT code, 10 runs (282 atoms): 394 to 677 s each on 16 vCPUs (AMD EPYC, Intel Xeon)."]}